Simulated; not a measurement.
{"formula": "Ca2Ge", "space_group": "Pnma", "property": "point defect", "of": {"defect": "Ge vacancy"}, "method": {"name": "DD-RSH-CAM supercell at one k-point, with the atoms held where r²SCAN left them after a search in PBEsol, and corrected for its size", "program": "VASP 6.6.1, with our DFT code for the band gap and the permittivities, our DFT code for the step to the valence-band top, and pydefect 0.10.1 for the correction", "known_error": "Seven anion vacancies' levels were 0.2 eV from measured ones on average. Any check of this hybrid's levels against measurement, here or in the notes, used r²SCAN's step from the supercell's highest filled level to the valence-band top. None was repeated with the hybrid's own step, which is used here. That step is calculated in our DFT code, and is taken to be the same in VASP."}, "notes": ["Charges from +4 to 0 were calculated, in a supercell of 48 atoms whose images lie 11.8 Å apart. There, at one mean-value k-point, away from Γ, VASP relaxed ten defect structures with PBEsol, and then, with r²SCAN, the best at each charge that the defect held. A relaxation stops, often at its first step in the second functional, once it is predicted to gain under 4 meV more in the first or 8 meV in the second, and that gain is counted. One that runs out of steps may have up to 50 meV left. The size correction (after Kumagai and Oba) uses a static permittivity of 23 to 27 by axis.", "Each charge's spin was chosen at a k-point that splits degenerate levels, and in PBEsol unless another came close there, so a higher one may be the true one."], "caution": "Some of these results are doubtful; see the notes after them.", "structure": {"cell": {"a": 7.654, "b": 4.832, "c": 9.015}, "sites": [["Ca", "4c", 0.0188, 0.25, 0.1768], ["Ca", "4c", 0.1531, 0.25, 0.5757], ["Ge", "4c", 0.2536, 0.25, 0.8966]], "relaxed_in": "r²SCAN", "starting_structure": "a calculated one from the Materials Project"}, "values": {"host_band_gap_eV": 0.69, "stable_charges": [2, 1, 0], "further_charges_may_be_stable": true, "transition_levels": [{"charges": "+2/+1", "above_valence_band_eV": 0.45, "below_conduction_band_eV": 0.24}, {"charges": "+1/0", "above_valence_band_eV": 0.66, "below_conduction_band_eV": 0.03}]}, "ground_state": {"method": "r²SCAN", "program": "our DFT code", "energy_above_hull_meV_per_atom": 0, "magnetic_order": "none"}, "notes_on_the_results": {"notes": ["VASP then ran DD-RSH-CAM on four of the defect's structures and on the perfect cell, with the atoms held. Those are the states that were stable in r²SCAN or might become so, and the hybrid hasn't tested any other charge. The valence-band top is the perfect cell's highest level, moved by DD-RSH-CAM's own step from its k-point to the true top, and the gap of 0.7 eV is DD-RSH-CAM's by our DFT code. The step from the perfect cell's highest filled level to the valence-band top is 0.17 eV, by two DD-RSH-CAM runs in our DFT code on r²SCAN's structures: the perfect supercell at its one k-point, and the crystal's own cell on a k-mesh. Having only one k-point shifts that level, usually downwards through the exact exchange, and counting the step from it cancels that error. DD-RSH-CAM's share of exact exchange falls from 100% at short range to 8% at long range, which is the inverse of the crystal's electronic permittivity, and is half way between at 0.4 Å.", "As the Fermi level rises through the gap, the defect's charge goes from +2 to +1, then 0. (+2/+1) lies 0.45 eV above the valence-band top and 0.24 eV below the conduction-band bottom. (+1/0) lies 0.66 eV above the valence-band top and 0.03 eV below the conduction-band bottom. No negative state was found to be stable in the gap.", "Counting from the valence-band top, the study from r²SCAN's energies, in HSE06's gap of 0.7 eV, has (+2/+1) at 0.35 eV; (+1/0) at 0.58 eV. That puts (+2/+1) 0.39 eV and (+1/0) 0.16 eV below HSE06's conduction-band bottom.", "At a charge of +2, its 9 nearest Ca (at first 2.99 to 3.58 Å away) move by up to 0.2 Å outwards and 0.1 Å inwards. At a charge of +1, with one unpaired electron and 63% of the atoms' spin on five Ca, its 9 nearest Ca (at first 2.99 to 3.58 Å away) move by up to 0.2 Å outwards and 0.1 Å inwards. At a charge of 0, with two unpaired electrons and 59% of the atoms' spin on seven Ca, its 9 nearest Ca (at first 2.99 to 3.58 Å away) move by up to 0.2 Å outwards and 0.3 Å inwards.", "No run was made at a negative charge, since the search stops where PBEsol shows no level of the defect's own for more electrons, so such a state isn't ruled out.", "The charge +1 is stable by only 0.11 eV, which is within this method's error, so it may not be stable at all.", "Another form of this crystal is 1 meV per atom lower, so this one may be unstable to a distortion that this supercell can't hold.", "The remaining notes are on the crystal's structure and ground state.", "At its size, the gap in r²SCAN is typically 20 to 40% too narrow, by our tests, and can be under half the real one."]}, "run_times": {"this_property": ["Our DFT code, r²SCAN DFPT permittivity and Born charges with their ground state (12 atoms, 120 k-points, further k-points of its own for the field's response): 92 s on 16 vCPUs (Intel Xeon).", "Our DFT code, RPA@r²SCAN dielectric matrix at one q-point with its ground state (12 atoms, 2 k-points, 1,391 empty bands, 150 eV screening cutoff): 53 s on 16 vCPUs (Intel Xeon).", "Our DFT code, DD-RSH-CAM single point (12 atoms, 54 k-points): 85 s on 16 vCPUs (Intel Xeon).", "Our DFT code, DD-RSH-CAM's screened stand-in single point with band energies (12 atoms, 54 k-points, bands at 3 k-points): 3.0 min on 16 vCPUs (AMD EPYC).", "Our DFT code, r²SCAN single point (12 atoms, 45 k-points): 9 s on 4 vCPUs (AMD EPYC).", "Our DFT code, HSE06 single point with band energies (12 atoms, 54 k-points, bands at 3 k-points): 2.9 min on 16 vCPUs (AMD EPYC).", "Our DFT code, r²SCAN single point with band energies (12 atoms, 72 k-points, bands at 4 k-points): 10 s on 4 vCPUs (AMD EPYC).", "Our DFT code, r²SCAN DFPT Γ-point phonons, permittivity and Born charges with their ground state (12 atoms, 120 k-points, further k-points of its own for the field's response): 1.8 min on 16 vCPUs (AMD EPYC).", "pydefect, finite-size charge corrections, 13 runs: 2 to 3 s each on 4 vCPUs, summing to 29 s.", "Our DFT code, DD-RSH-CAM single point of the perfect supercell for the step to the valence-band top (48 atoms, 1 k-point): 17 s on 16 vCPUs (Intel Xeon).", "Our DFT code, DD-RSH-CAM single point with band edges for the step to the valence-band top (12 atoms, 60 k-points): 16 s on 16 vCPUs (Intel Xeon).", "Its runs, timed or not, include those on the perfect crystal, and the semilocal search for the defect's structures."]}}